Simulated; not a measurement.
{"formula": "CaLa2Ag3", "space_group": "P4/mmm", "property": "surface energy and work function", "of": {"face": "(1 0 3)", "termination": "CaLa2Ag3, with CaLa2Ag3 at 2.68 Å beneath it as cut"}, "method": {"name": "r²SCAN on a slab", "program": "dft", "known_error": "In our r²SCAN tests, work functions were 0.2 eV too low on average and up to 0.7 (37 faces of 16 crystals), and five elements' mean surface energies within 21% of measurement; compounds' are untested."}, "notes": ["The surface stress is rough: in our test on one face of a metal, it went from 0.8 to 1.9 N/m with the mesh and the thickness.", "The slab is bare and stoichiometric. A learned potential (PET-OMat) chose its cut and starting positions, from which r²SCAN relaxed it. A reconstruction may have been missed, and no other thickness was tried."], "structure": {"cell": {"a": 3.749, "c": 11.471}, "sites": [["Ca", "1a", 0, 0, 0], ["La", "2g", 0, 0, 0.3279], ["Ag", "1d", 0.5, 0.5, 0.5], ["Ag", "2h", 0.5, 0.5, 0.1619]], "relaxed_in": "r²SCAN", "starting_structure": "a calculated one from the Alexandria database", "slab": {"atoms": 30, "thickness_A": 13.4, "surface_cell": {"a": 3.75, "b": 16.06, "gamma": 90.0}}}, "values": {"surface_energy_J_per_m2": 0.78, "work_function_eV": 2.89, "tensile_surface_stress_averaged_over_directions_N_per_m": 0.9, "outer_atoms_move_out_from_slab_middle_A": {"La": 0.09, "Ag": {"least": -0.31, "greatest": -0.2}, "Ca": -0.03}}, "ground_state": {"method": "r²SCAN", "program": "dft", "energy_above_hull_meV_per_atom": 23, "magnetic_order": "none"}, "notes_on_the_results": {"notes": ["The cut breaks 13.3 La–Ag (3.26 to 3.30 Å), 6.6 Ag–Ag (3.71 to 3.75 Å), 6.6 Ca–Ag (3.24 Å), 5.0 La–La (3.75 to 3.95 Å), 3.3 Ca–La (3.76 Å) and 1.7 Ca–Ca (3.75 Å) bonds per nm², for the two new faces together."]}, "run_times": {"this_property": ["The learned potential PET-OMat, first guess at the structure, which DFT may not use (6 atoms): 9 s on 4 vCPUs (AMD EPYC).", "The learned potential PET-OMat, screening and relaxations of candidate slabs, 3 runs (at most 112 atoms): from 22 s (1 face) to 3.7 min (14 faces) on 16 vCPUs (AMD EPYC), summing to 5.2 min.", "r²SCAN relaxation in a fixed cell, 4 runs (cell with vacuum): from 26 s (12 atoms, 49 k-points, 4 steps) to 6.2 min (48 atoms, 20 k-points, 6 steps) on 16 vCPUs (Intel Xeon), summing to 10 min.", "r²SCAN relaxation in a fixed cell (6 atoms, 100 k-points, cell with vacuum, 4 steps): 47 s on 4 vCPUs (AMD EPYC).", "r²SCAN single point, 5 runs: from 29 s (12 atoms, 726 k-points) to 4.3 min (48 atoms, 45 k-points, cell with vacuum) on 16 vCPUs (Intel Xeon), summing to 9.6 min.", "r²SCAN single point, 5 runs: from 42 s (6 atoms, 225 k-points, cell with vacuum) to 86 s (6 atoms, 1,500 k-points) on 4 vCPUs, summing to 5.0 min.", "Together these used 7.1 vCPU-hours.", "These runs were for 5 cuts of its faces together."]}}